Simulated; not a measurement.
{"formula": "Ca2MgAu2", "space_group": "P4/mbm", "property": "optical response and colour of a metal", "method": {"name": "r²SCAN", "program": "dft", "known_error": "In our tests on 21 metals, its reflectance near 633 nm missed the measured one by 4 percentage points in the median, but by 19 to 28 in copper, TiN and AuAl₂, and in an earlier test by 38 in VN."}, "notes": ["The spectrum is that of independent particles, without local fields or spin–orbit coupling. The free electrons' damping isn't calculated, but taken as 0.1 eV. The transitions between bands are smeared by 0.1 eV, and their lifetimes, which would smooth peaks and dips, are left out.", "A reflectance is a flat surface's at normal incidence, and the colour is that of its mirror reflection in daylight. They and ε are means over polarisations. The film is free-standing and has that mean ε, and the sunlight is AM1.5G. The sphere is far smaller than the wavelength, and a value for a range is a mean over photon energy.", "r²SCAN puts the filled d bands of Au too high, so any transitions from them begin too low, in a true metal by some tenths of an eV.", "The lowest plasmon is taken as the first energy at which ε₁ rises through zero with an ε₂ under 2, or under 5 if that zero is sharp. The strongest peak of energy loss can lie far higher. Over 8 eV ε₁ often grazes zero, so the plasmon can be many eV wide, and another zero could have counted. Its energy hasn't been tested against measurement."], "structure": {"cell": {"a": 7.673, "c": 4.159}, "sites": [["Ca", "4g", 0.1673, 0.6673, 0], ["Mg", "2b", 0, 0, 0.5], ["Au", "4h", 0.365, 0.865, 0.5]], "relaxed_in": "r²SCAN", "starting_structure": "a calculated one from the Alexandria database"}, "values": {"unscreened_plasma_energy_of_free_electrons_eV": 4.99, "least_unscreened_plasma_energy_over_polarisations_eV": 4.74, "polarisation_of_plasmon_and_onset": "none, as they are those of the mean ε", "lowest_plasmon_eV": 8.97, "interband_onset_eV": null, "reflectance_percent": {"450 nm": 68, "550 nm": 76, "633 nm": 76, "650 nm": 75}, "permittivity_at_633_nm": {"ε1": -15, "ε2": 11}, "interband_ε2": {"0.5 eV": 59, "0.75 eV": 32, "1 eV": 23, "1.25 eV": 25, "1.5 eV": 23, "2 eV": 9.5, "3 eV": 3.1, "5 eV": 4.5}, "plasmonic_quality_−ε1/ε2_at_633_nm": 1.4, "colour_CIELAB": {"L*": 90, "a*": -3, "b*": 7, "C*": 8}, "sunlight_absorbed_by_an_opaque_piece_percent": 27, "daylight_through_a_10_nm_film_percent": 42, "width_of_hyperbolic_range_eV": 0.0, "absorption_of_a_small_sphere_in_water_um2_per_um3": {"400 to 700 nm": 39, "700 to 1350 nm": 4.8}, "mean_interband_ε2_from_800_to_2500_nm": 30}, "ground_state": {"method": "r²SCAN", "program": "dft", "energy_above_hull_meV_per_atom": 39, "magnetic_order": "none"}, "notes_on_the_results": {"notes": ["The free electrons' plasma energy is 4.99 eV (5.1 across c and 4.7 along c). The mean ε₁ first rises through zero at 4.13 eV, but with an ε₂ of 2.6 that is too damped to count as a plasmon. With such a loss a zero counts only if its width is under a fifth of its energy, and this one's width is 1.06 eV. The lowest zero that is sharp, or has little loss, is the plasmon at 8.97 eV.", "Up to 8 eV, the mean ε₂ of the transitions between bands has local peaks of 3.7 at 3.2 eV and 4.5 at 5.0 eV. It is already over 1 at 0.3 eV, the lowest energy that is looked at, so no onset is given. A clear window, in which it stays under 1 just above the plasmon, is looked for only where the plasmon lies under 5 eV.", "At 633 nm, by axis, ε is −17 + 11i across c and −11 + 11i along c. Depending on the polarisation, it reflects 79% across c and 69% along c, a contrast of 11 points by the unrounded values.", "Between 0.5 and 5 eV, a small sphere of it in water absorbs with its most prominent peak at 2.99 eV, where its cross-section for each volume is 94 μm² per μm³ and ε is −4.0 + 2.7i for the polarisation that absorbs most. The sphere's plasmon needs ε₁ near −3.5 and a small ε₂.", "From 3.83 eV to 4.66 eV, ε₁ is negative for one polarisation and positive for another, and that is the widest of several such stretches. But to count as hyperbolic it has to be larger in size than ε₂ in both, and no such range is 0.05 eV wide. Within that stretch it comes nearest at 4.05 eV, where ε is −1.1 + 2.7i across c and 0.99 + 2.4i along c."]}, "run_times": {"this_property": ["r²SCAN single point with independent-particle optics (10 atoms, 224 k-points, 112-point k-mesh for the optics, 159 bands, k·p interpolation between the k-points): 90 s on 4 vCPUs (Intel Xeon)."]}}